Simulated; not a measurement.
{"formula": "Ga27As26N", "space_group": "P1", "property": "point defect", "of": {"defect": "As vacancy", "site": ["As", "1a", 0.8742, 0.5021, 0.2193]}, "method": {"name": "DD-RSH-CAM supercell at one k-point, with the atoms held where r²SCAN left them after a search in PBEsol, and corrected for its size", "program": "VASP 6.6.1, with our DFT code for the band gap and the permittivities, and pydefect 0.10.1 for the correction", "known_error": "Seven anion vacancies' levels were 0.2 eV from measured ones on average."}, "notes": ["Charges from +3 to −3 were calculated, in a supercell of 108 atoms whose images lie 13.8 Å apart. There, at one mean-value k-point, away from Γ, VASP relaxed 22 defect structures with PBEsol, and then, with r²SCAN, the best at each charge that the defect held. A relaxation stops, often at its first step in the second functional, once it is predicted to gain under 4 meV more in the first or 8 meV in the second, and that gain is counted. One that runs out of steps may have up to 50 meV left. The size correction (after Kumagai and Oba) uses a static permittivity of 14.1. Of three sites it is on the one that is lowest at a charge of +3, by 0.00 and 0.03 eV in PBEsol. Its other charges were started only there, and on another site its levels may differ. Of the 26 sites that As has, only three were calculated.", "But for a few atoms, the crystal's cell is nearly 27 copies of a smaller one. The smaller cell's bands and phonon branches are folded into this one's zone, so a gap may be direct, or a state or mode lie at Γ, only by that folding."], "caution": "Some of these results are doubtful; see the notes after them.", "values": {"host_band_gap_eV": 1.18, "stable_charges": [3, 1, -1], "transition_levels": [{"charges": "+3/+1", "above_valence_band_eV": 0.02, "below_conduction_band_eV": 1.16}, {"charges": "+1/-1", "above_valence_band_eV": 0.73, "below_conduction_band_eV": 0.45}]}, "structure": {"cell": {"a": 6.882, "b": 13.181, "c": 14.335, "alpha": 67.9, "beta": 85.42, "gamma": 85.01}, "sites": [["Ga", "1a", 0, 0, 0], ["Ga", "1a", 0.0177, 0.1609, 0.4059], ["Ga", "1a", 0.0405, 0.0774, 0.6989], ["Ga", "1a", 0.1148, 0.2237, 0.1156], ["Ga", "1a", 0.1475, 0.2975, 0.8168], ["Ga", "1a", 0.1812, 0.3713, 0.5194], ["Ga", "1a", 0.2198, 0.4449, 0.2231], ["Ga", "1a", 0.2599, 0.5225, 0.9256], ["Ga", "1a", 0.2938, 0.5942, 0.6295], ["Ga", "1a", 0.3386, 0.6636, 0.334], ["Ga", "1a", 0.3704, 0.7435, 0.0373], ["Ga", "1a", 0.4067, 0.8224, 0.7366], ["Ga", "1a", 0.4372, 0.8952, 0.4421], ["Ga", "1a", 0.482, 0.9686, 0.1477], ["Ga", "1a", 0.5194, 0.041, 0.8449], ["Ga", "1a", 0.573, 0.1292, 0.5289], ["Ga", "1a", 0.605, 0.1901, 0.2831], ["Ga", "1a", 0.6293, 0.2587, 0.9705], ["Ga", "1a", 0.6667, 0.3339, 0.6692], ["Ga", "1a", 0.7044, 0.3786, 0.3759], ["Ga", "1a", 0.7416, 0.4822, 0.0754], ["Ga", "1a", 0.7755, 0.5571, 0.7779], ["Ga", "1a", 0.8087, 0.6281, 0.4793], ["Ga", "1a", 0.8485, 0.6998, 0.1887], ["Ga", "1a", 0.8888, 0.7797, 0.8882], ["Ga", "1a", 0.9213, 0.8525, 0.5898], ["Ga", "1a", 0.9612, 0.9253, 0.2972], ["As", "1a", 0.0252, 0.804, 0.0298], ["As", "1a", 0.0615, 0.8817, 0.7291], ["As", "1a", 0.0897, 0.9627, 0.4333], ["As", "1a", 0.1371, 0.0294, 0.1391], ["As", "1a", 0.1745, 0.1032, 0.8408], ["As", "1a", 0.2103, 0.1797, 0.5378], ["As", "1a", 0.2466, 0.2488, 0.259], ["As", "1a", 0.2868, 0.3262, 0.9562], ["As", "1a", 0.3226, 0.3991, 0.6586], ["As", "1a", 0.368, 0.4664, 0.363], ["As", "1a", 0.3983, 0.5482, 0.066], ["As", "1a", 0.4342, 0.6257, 0.7666], ["As", "1a", 0.4671, 0.6983, 0.4716], ["As", "1a", 0.5096, 0.7718, 0.1768], ["As", "1a", 0.5456, 0.8452, 0.8783], ["As", "1a", 0.5833, 0.927, 0.577], ["As", "1a", 0.6216, 0.9983, 0.2883], ["As", "1a", 0.6572, 0.0671, 0.9875], ["As", "1a", 0.6947, 0.1435, 0.6832], ["As", "1a", 0.7669, 0.2855, 0.1136], ["As", "1a", 0.8032, 0.3612, 0.8104], ["As", "1a", 0.836, 0.4308, 0.5079], ["As", "1a", 0.8742, 0.5021, 0.2193], ["As", "1a", 0.9155, 0.5848, 0.917], ["As", "1a", 0.9494, 0.6567, 0.6188], ["As", "1a", 0.9932, 0.7295, 0.3248], ["N", "1a", 0.7264, 0.2146, 0.3984]], "relaxed_in": "r²SCAN", "starting_structure": "a calculated one from the Open Quantum Materials Database"}, "ground_state": {"method": "r²SCAN", "program": "our DFT code", "energy_above_hull_meV_per_atom": 28, "magnetic_order": "none"}, "notes_on_the_results": {"notes": ["VASP then ran DD-RSH-CAM on seven of the defect's structures and on the perfect cell, with the atoms held. Those are the states that were stable in r²SCAN or might become so, and the hybrid hasn't tested any other charge. The valence-band top is the perfect cell's highest level, moved by r²SCAN's step from its k-point to the true top, and the gap of 1.2 eV is DD-RSH-CAM's by our DFT code. DD-RSH-CAM's share of exact exchange falls from 100% at short range to 8% at long range, which is the inverse of the crystal's electronic permittivity, and is half way between at 0.4 Å.", "As the Fermi level rises through the gap, the defect's charge goes from +3 to +1, then −1. (+3/+1) lies 0.02 eV above the valence-band top and 1.16 eV below the conduction-band bottom. It takes more than one electron at once (negative U), and there the charge +2 lies 0.19 eV higher. (+1/−1) lies 0.73 eV above the valence-band top and 0.45 eV below the conduction-band bottom. It takes more than one electron at once (negative U), and there the charge 0 lies 0.14 eV higher.", "Counting from the valence-band top, the study from r²SCAN's energies, in HSE06's gap of 1.1 eV, has (+1/−1) at 0.61 eV. That puts (+1/−1) 0.46 eV below HSE06's conduction-band bottom.", "At a charge of +3, its 4 nearest Ga (at first 2.43 to 2.49 Å away) move about 0.5 Å outwards. At a charge of +1, its 4 nearest Ga (at first 2.43 to 2.49 Å away) move by up to 0.5 Å outwards and 0.5 Å inwards. At a charge of −1, its 4 nearest Ga (at first 2.43 to 2.49 Å away) move by 0.3 to 0.5 Å inwards.", "That near the valence-band top, and at so high a charge, (+3/+1) may not lie in the gap at all, given the error of the correction for the cell's size.", "The remaining notes are on the crystal's structure and ground state.", "At its size, the gap in r²SCAN is typically 20 to 40% too narrow, by our tests, and can be under half the real one."]}, "run_times": {"this_property": ["Our DFT code, r²SCAN DFPT permittivity and Born charges with their ground state (54 atoms, 36 k-points, further k-points of its own for the field's response): 23 min on 16 vCPUs (AMD EPYC).", "Our DFT code, RPA@r²SCAN dielectric matrix at one q-point with its ground state (54 atoms, 2 k-points, 5,000 empty bands, 100 eV screening cutoff): 19 min on 16 vCPUs (AMD EPYC).", "Our DFT code, DD-RSH-CAM single point (54 atoms, 4 k-points): 9.9 min on 32 vCPUs (Intel Xeon).", "Our DFT code, r²SCAN single point (54 atoms, 12 k-points): 3.2 min on 4 vCPUs (Intel Xeon Platinum 8375C).", "Our DFT code, HSE06 single point (54 atoms, 4 k-points): 11 min on 32 vCPUs (AMD EPYC).", "Our DFT code, r²SCAN single point with band energies (54 atoms, 20 k-points, bands at 4 k-points): 61 s on 16 vCPUs (AMD EPYC).", "Our DFT code, r²SCAN DFPT Γ-point phonons, permittivity and Born charges with their ground state (54 atoms, 36 k-points, further k-points of its own for the field's response): 2.4 h on 16 vCPUs (AMD EPYC).", "pydefect, finite-size charge corrections, 31 runs: 2 to 3 s each on 4 vCPUs, summing to 65 s.", "Its runs, timed or not, include those on the perfect crystal, and the semilocal search for the defect's structures."]}}